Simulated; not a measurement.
{"formula": "MgMn2Fe2(PO4)4", "space_group": "P1", "property": "effective masses", "method": {"name": "r²SCAN+U without spin–orbit coupling or phonons, as the bare bands' conductivity masses, averaged over each edge's carriers at 300 K", "program": "The DFT code and BoltzTraP2 26.3.1"}, "notes": ["A carrier's mass is the harmonic mean over directions.", "The distance to the next band is the least at one k-point, among the states within 0.1 eV of the edge.", "The moments are held in their order, which a real crystal may have lost at 300 K. Another order, even of nearly the same energy, can halve or double a heavy mass.", "Values are capped at 50 mₑ. A heavier mass is only rough, and the interpolation's noise can make it far too light.", "These masses can depend strongly on the U, and with the same U two codes differed by a quarter in one of our tests. Real carriers in such a crystal may hop as small polarons, which are left out.", "The remaining notes are on the crystal's structure and ground state.", "In our tests on oxides, the gap in r²SCAN with a U missed measured ones by 0.5 eV on average, and was about as often too wide as too narrow.", "r²SCAN+U can choose the wrong magnetic order, or give one to a crystal that really has none."], "caution": "Some of these results are doubtful; see the notes after them.", "structure": {"cell": {"a": 4.801, "b": 6.03, "c": 10.11, "alpha": 90.54, "beta": 92.73, "gamma": 90.66}, "sites": [["Mg", "1a", -0.0028, 0.0006, 0.0005], ["Mn", "1a", 0.4796, 0.277, 0.7734], ["Mn", "1a", 0.9401, 0.7766, 0.7042], ["Fe", "1a", 0.0604, 0.2552, 0.2899], ["Fe", "1a", 0.5234, 0.7433, 0.2292], ["P", "1a", 0.1053, 0.7599, 0.3991], ["P", "1a", 0.4139, 0.7477, 0.9102], ["P", "1a", 0.5799, 0.2502, 0.0936], ["P", "1a", 0.8988, 0.2687, 0.5991], ["O", "1a", 0.1808, 0.7675, 0.5444], ["O", "1a", 0.2396, 0.5582, 0.326], ["O", "1a", 0.246, 0.9508, 0.3201], ["O", "1a", 0.2124, 0.2537, 0.6285], ["O", "1a", 0.2518, 0.9439, 0.8436], ["O", "1a", 0.2641, 0.2277, 0.096], ["O", "1a", 0.2989, 0.5372, 0.8391], ["O", "1a", 0.3124, 0.7582, 0.0539], ["O", "1a", 0.6876, 0.2424, 0.9508], ["O", "1a", 0.696, 0.4548, 0.1696], ["O", "1a", 0.7282, 0.7749, 0.9047], ["O", "1a", 0.7348, 0.0461, 0.1589], ["O", "1a", 0.7434, 0.0822, 0.6801], ["O", "1a", 0.7909, 0.7579, 0.372], ["O", "1a", 0.7663, 0.4729, 0.664], ["O", "1a", 0.8363, 0.2481, 0.4524]], "relaxed_in": "r²SCAN+U (U = 1.7 eV on Mn and 2.5 eV on Fe)", "starting_structure": "a calculated one from the Materials Project"}, "values": {"electron_mass_mₑ": 8.6, "electron_masses_by_direction_mₑ": {"at 20° from [1−10]": 4.4, "at 7° from [110]": 8.1, "normal to the ab plane": "over 50"}, "electron_density_of_states_mass_mₑ": 4.6, "effective_density_of_conduction_states_at_300_K_per_cm3": 2.5e+20, "distance_to_the_next_conduction_band_of_its_spin_eV": 0.67, "hole_mass_mₑ": "over 50", "hole_masses_by_direction_mₑ": {"at 5° from [1−10]": 38, "at 18° from [110]": "over 50", "normal to the ab plane": "over 50"}, "hole_density_of_states_mass_mₑ": 17, "effective_density_of_valence_states_at_300_K_per_cm3": 1.8e+21, "distance_to_the_next_valence_band_of_its_spin_eV": 0.29}, "ground_state": {"method": "r²SCAN+U", "program": "dft", "energy_above_hull_meV_per_atom": 43, "magnetic_order": "antiferromagnetic", "kind_of_order_is_decided_in_this_method": false}, "notes_on_the_results": {"notes": ["Electrons: 4.41 mₑ at 20° from [1−10], 8.12 at 7° from [110] and over 100000 normal to the ab plane, with a harmonic mean of 8.57. Their density-of-states mass, with all bands and valleys, is 4.59 mₑ. At the edge's own wavevector, the next band of its spin lies 0.77 eV higher. Among the states within 0.1 eV of the edge, that vertical distance falls to about 0.67 eV.", "Holes: 37.7 mₑ at 5° from [1−10], 420 at 18° from [110] and over 100000 normal to the ab plane, with a harmonic mean of 100. Their density-of-states mass, with all bands and valleys, is 17.4 mₑ. At the edge's own wavevector, the next band of its spin lies 0.29 eV lower. Among the states within 0.1 eV of the edge, that vertical distance is no smaller.", "The gap of these bands, 0.34 eV, is well under HSE06's, 0.91, but HSE06 can overstate the gaps of such compounds, so either may be the nearer.", "The real crystal may be a metal, without these band edges.", "The magnetic cell is twice as large as the crystal's primitive cell. That folds the bands, so the next band can be the same one, brought from another wavevector.", "The remaining notes are on the crystal's structure and ground state.", "The magnetic order is undecided, since the lowest states are too close to rank with confidence."], "on_the_method": {"known_error": "We have no test on magnets or on bands as narrow as its electrons' and holes', whose masses depend strongly on the functional and the U, and whose real carriers often hop as small polarons."}}, "run_times": {"this_property": ["r²SCAN+U single point with band energies, 5 runs (50 atoms, 64 k-points, spin-polarised): from 59 s (bands at 1 k-point) to 8.6 min (bands at 320 k-points) on 16 vCPUs (AMD EPYC), summing to 21 min.", "BoltzTraP2, band interpolation and Boltzmann transport (50 atoms, 6 bands, 98 irreducible k-points): 3 s on 4 vCPUs (AMD EPYC).", "Together these used 5.6 vCPU-hours."]}}